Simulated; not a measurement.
{"formula": "Au2SeBr3", "space_group": "P-1", "property": "relaxed structure and formation energy", "method": {"name": "r²SCAN+rVV10", "program": "dft", "known_error": "On layered crystals in our tests, it missed measured formation enthalpies by 0.08 eV per atom and volumes by 1.9% on average. Its competing phases and elements may have used any of our builds. Put on one zero, their energies agreed within 0.13 meV per atom in nine of ten, but about one magnetic run in fifty ended in another state."}, "notes": ["A learned potential took the relaxation's first steps, and DFT finished it. No distortion of lower symmetry was looked for, except any that an order of spins or orbitals brings, so the crystal may be unstable against one.", "The values with spin–orbit coupling rest on a further run, with no atom moved. All the others leave it out.", "The hull is built from a list of measured and predicted phases of these elements, in the same method. Most of those were relaxed by a learned potential and then loosely by DFT, which in a few left the potential's cell as it was.", "In our tests the cohesive energies of 22 transition metals missed by 0.4 eV per atom on average, and a compound carries its elements' errors in proportion.", "A label such as Au1 counts that element's sites, in the structure's order.", "The formation energy is relative to fcc Au, trigonal Se and solid Br₂.", "Our list of phases has no other structure of this formula, so none was compared."], "caution": "Some of these results are doubtful; see the notes after them.", "structure": {"cell": {"a": 6.236, "b": 6.872, "c": 8.994, "alpha": 88.01, "beta": 96.29, "gamma": 117.65}, "sites": [["Au", "2i", 0.1013, 0.1598, 0.1252], ["Au", "2i", 0.1197, 0.4923, 0.6969], ["Se", "2i", 0.1483, 0.6639, 0.9425], ["Br", "2i", 0.1176, 0.3376, 0.4407], ["Br", "2i", 0.3685, 0.3272, 0.8074], ["Br", "2i", 0.3622, 0.0041, 0.2413]], "relaxed_in": "r²SCAN+rVV10", "before_relaxation": {"source": "a calculated one from the Alexandria database", "space_group": "P-1", "cell": {"a": 6.569, "b": 7.113, "c": 9.189, "alpha": 90.07, "beta": 94.97, "gamma": 114.26}, "sites": [["Au", "2i", 0.1052, 0.1683, 0.1146], ["Au", "2i", 0.1146, 0.4872, 0.6946], ["Se", "2i", 0.1363, 0.6538, 0.9437], ["Br", "2i", 0.1145, 0.3427, 0.432], ["Br", "2i", 0.3483, 0.3169, 0.7973], ["Br", "2i", 0.3598, 0.0108, 0.2092]]}}, "values": {"formation_energy_eV_per_atom": -0.139, "energy_above_hull_meV_per_atom": 30, "cohesive_energy_eV_per_atom": 2.6, "band_gap_eV": 0.35, "gap_is_direct": false, "least_direct_gap_eV": 0.45, "density_g_per_cm3": 6.98, "volume_Å3_per_atom": 28.27, "magnetic_order": "none", "formation_energy_with_spin_orbit_eV_per_atom": -0.132, "band_gap_with_spin_orbit_eV": 0.34, "least_direct_gap_with_spin_orbit_eV": 0.44, "dimensions_of_bonding": 2, "is_polar": false, "nearest_neighbours_Å": {"Au–Se": 2.4, "Au–Br": 2.43}, "neighbours": {"Au1": "1 Se at 2.40 Å, 4 Br (1 at 2.46, 1 at 3.10 and 2 at 3.36 Å) and 1 Au at 2.94 Å [1 more Br at 3.55 Å]", "Au2": "5 Br (3 at 2.43 to 2.57 and 2 at 3.42 to 3.48 Å) and 1 Se at 2.49 Å [AuBr₃Se square, angles 86 to 94°]", "Se": "2 Au at 2.40 and 2.49 Å and 1 Se at 2.44 Å", "Br1": "3 Au (1 at 2.49, 1 at 2.57 and 1 at 3.10 Å, the nearest two 94° apart)", "Br2": "3 Au (1 at 2.43 and 2 at 3.36 Å)", "Br3": "3 Au (1 at 2.46, 1 at 3.42 and 1 at 3.48 Å)"}, "lowest_mixture_of_other_formulas": [{"formula": "AuSeBr", "space_group": "Pnma", "share_of_atoms": 0.5, "formation_energy_eV_per_atom": -0.186, "structure_is_from": "the Materials Project"}, {"formula": "AuBr3", "space_group": "P2_1/c", "share_of_atoms": 0.444, "formation_energy_eV_per_atom": -0.172, "structure_is_from": "the Materials Project"}, {"formula": "Au", "share_of_atoms": 0.056}], "energy_above_that_mixture_meV_per_atom": 30}, "notes_on_the_results": {"notes": ["With a gap as narrow as this crystal's, r²SCAN+rVV10 can put the wrong valley lowest, as it does in Ge.", "Through its 1 Se and 4 Br, Au1 shares edges with 3 Au, and corners with 3 Au (Au–Br–Au 95 to 178°). Through its 1 Se and 5 Br, Au2 shares edges with 3 Au, and corners with 5 Au (Au–Br–Au 95 to 178°).", "The strongest bonds, judged by their lengths, form layers, and the shortest contact between those is Se–Br at 3.41 Å.", "No moments survive from a start with parallel spins.", "The band gap is indirect, from a point near k = (−0.53, 0.14, 0.55) to a point near k = (0.26, 0.15, 0.2). The least direct gap lies at a point near k = (0.32, 0.28, 0.14). Here k is in the reciprocal axes of the conventional cell.", "Spin–orbit coupling changes the gap by at most a third, and on average narrows the direct gaps by under a third of the least one, so the bands are taken not to be inverted by it.", "In r²SCAN+rVV10, a gap as narrow as this crystal's is often half the real one, or less."]}, "run_times": {"relaxation_and_ground_state": ["The learned potential PET-MAD, first guess at the structure, which DFT may not use (12 atoms): 14 s on 4 vCPUs (AMD EPYC).", "r²SCAN+rVV10 single point, 2 runs (12 atoms): 17 s (32 k-points, spin-polarised) and 21 s (144 k-points) on 16 vCPUs (Intel Xeon).", "r²SCAN+rVV10 single point (12 atoms, 48 k-points): 30 s on 4 vCPUs (Intel Xeon).", "r²SCAN+rVV10 relaxation, 2 runs (12 atoms): 9 s (120 k-points, 2 steps) and 26 s (60 k-points, 11 steps) on 16 vCPUs.", "r²SCAN+rVV10 single point with band energies, 3 runs (12 atoms, 75 k-points): from 6 s (bands at 15 k-points) to 29 s (bands at 231 k-points) on 16 vCPUs, summing to 47 s.", "r²SCAN+rVV10+SOC single point with band energies, 2 runs (12 atoms, 48 k-points): 17 s (bands at 15 k-points) and 22 s (with a search for the band edges over many further k-points) on 16 vCPUs (AMD EPYC).", "Together these used 45 vCPU-minutes."]}}